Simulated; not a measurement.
{"formula": "VCoSn", "space_group": "F-43m", "property": "shifts of the vibrations at Γ with pressure", "method": {"name": "harmonic modes at Γ, from force constants by perturbation theory in r²SCAN, in cells with 2% less and more volume, with the shape and atoms relaxed", "program": "The DFT code, with our own scripts for the modes and their slopes", "known_error": "In our tests on 14 insulators without moments, half of 62 measured slopes, all under 10 cm⁻¹ per GPa, were met within 0.4, and nine in ten within 1.1."}, "notes": ["A Grüneisen parameter is −d ln ν/d ln V, and a slope is that times the frequency over the bulk modulus, both at zero pressure and 0 K.", "Polar modes are taken at their transverse frequencies.", "In our tests, two codes' Grüneisen parameters differed by up to 0.15 for lines above 170 cm⁻¹, and mostly by up to 0.4 for those from 90 to 150, and none under 90 was compared.", "The values leave out spin–orbit coupling.", "The remaining notes are on the crystal's structure and ground state.", "r²SCAN puts the magnetic metals Cr, Fe and Co too low in energy beside many of their compounds, so one that has been made can seem unstable, most of all where that element is among its competing phases.", "In an intermetallic compound, boride, carbide or silicide of a transition metal, the gap in r²SCAN can be too wide as well as too narrow."], "values": {"highest_mode_slope_cm-1_per_GPa": 2.9, "highest_mode_gruneisen_parameter": 1.79, "least_gruneisen_parameter_of_modes_from_50_cm-1": 1.79, "modes": [{"frequency_cm-1": 227, "symmetry": "T2", "allowed_in": "Raman and infrared", "gruneisen_parameter": 1.96, "slope_cm-1_per_GPa": 2.7, "kinetic_energy_and_motion": "V 70%, Sn 30%"}, {"frequency_cm-1": 266, "symmetry": "T2", "allowed_in": "Raman and infrared", "gruneisen_parameter": 1.79, "slope_cm-1_per_GPa": 2.9, "kinetic_energy_and_motion": "Co 74%, Sn 18%"}], "bulk_modulus_GPa": 163}, "structure": {"cell": {"a": 5.762}, "sites": [["V", "4a", 0, 0, 0], ["Co", "4c", 0.25, 0.25, 0.25], ["Sn", "4b", 0.5, 0.5, 0.5]], "relaxed_in": "r²SCAN", "starting_structure": "a calculated one from the Alexandria database"}, "ground_state": {"method": "r²SCAN", "program": "dft", "energy_above_hull_meV_per_atom": 11, "magnetic_order": "none"}, "notes_on_the_results": {"notes": ["A separate calculation of its harmonic spectrum, by frozen waves, found no imaginary mode at its own wavevectors."]}, "run_times": {"this_property": ["r²SCAN relaxation in a fixed cell, 3 runs (3 atoms, 9×9×9 k-mesh, 1 step): 8 to 9 s each on 4 vCPUs (AMD EPYC), summing to 25 s.", "r²SCAN DFPT Γ-point phonons with their ground state, 3 runs (3 atoms, 8×8×8 k-mesh): 16 s each on 4 vCPUs (Intel Xeon), summing to 48 s.", "Together these used 4.9 vCPU-minutes."]}}